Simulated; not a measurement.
{"formula": "TiB2", "space_group": "P6/mmm", "property": "relaxed structure and ground state", "method": {"name": "MS2", "program": "VASP 6.6.1", "in_general": "The crystal is relaxed with density functional theory in VASP, a plane-wave PAW code, using MS2, a meta-GGA functional, with spin. DFT starts from a learned potential's guess (PET-MAD or PET-OMat) where that lies near the starting structure, and from the starting structure too where the guess goes far. A few collinear magnetic orders are tried wherever a moment survives, and the relaxation keeps the starting symmetry unless such an order lowers it. All this is at 0 K, for perfectly ordered crystals, without zero-point energy, spin–orbit coupling, a Hubbard U or long-range dispersion forces. VASP gives the energies, forces and stresses, and our own optimiser moves the atoms and the cell, with the stress corrected for the finite cutoff. In our tests, runs on one structure settled in states up to 0.17 eV per atom apart, and volumes were up to 8% too small."}, "structure": {"cell": {"a": 3.011, "c": 3.234}, "sites": [["Ti", "1a", 0, 0, 0], ["B", "2d", "1/3", "2/3", 0.5]], "relaxed_in": "MS2", "starting_structure": "a measured one from the Crystallography Open Database", "before_relaxation": {"space_group": "P6/mmm", "cell": {"a": 3.029, "c": 3.228}, "sites": [["Ti", "1a", 0, 0, 0], ["B", "2d", "1/3", "2/3", 0.5]]}}, "values": {"volume_Å3_per_atom": 8.46, "density_g_per_cm3": 4.54, "formation_energy_eV_per_atom": -1.07, "band_gap_eV": 0.0, "magnetic_order": "none"}, "measured": ["Measured at an unlisted temperature: a = 3.029 Å and c = 3.228 Å (Möhr et al., Zeitschrift für anorganische und allgemeine Chemie, 1996; COD 2002799). The relaxed volume is 1.0% smaller."], "notes_on_the_results": {"notes": ["Relaxed TiB₂: space group P6/mmm, 3 atoms in the primitive cell, 8.46 Å³ per atom, 4.54 g/cm³", "Neighbours: Ti has 12 B at 2.37 Å and 8 Ti (6 at 3.01 and 2 at 3.23 Å). B has 3 B at 1.74 Å and 6 Ti at 2.37 Å.", "Formation energy: −1.070 eV per atom, from hcp Ti (space group P6_3/mmc) and α-rhombohedral B (space group R-3m).", "Magnetism: no moments. No lower state came from starting with parallel spins.", "Band gap (MS2): none, so it is a metal. Its electrons could fill whole bands, but these overlap the next by at least 0.97 eV. The density of states at the Fermi level, averaged over about 0.1 eV, is 0.12 per eV per atom."]}, "run_times": {"this_calculation": ["VASP, MS2 single point, 3 runs (3 atoms, light settings): from 14 s (1,210 k-points) to 27 s (1,210 k-points, spin-polarised) on 4 vCPUs, summing to 60 s.", "The learned potential PET-OMat, finite-difference Hessian to precondition DFT's relaxation, 2 runs (3 atoms): 9 to 14 s each on 4 vCPUs.", "VASP, MS2 relaxation, 2 runs (3 atoms, 3 steps): 43 s (900 k-points) and 2.0 min (4,800 k-points) on 4 vCPUs (AMD EPYC).", "VASP, MS2 single point with band energies (3 atoms, 2,028 k-points, bands at 1,363 k-points): 3.5 min on 4 vCPUs (Intel Xeon).", "Together these used 30 vCPU-minutes."]}}